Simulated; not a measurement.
{"formula": "AgCuS", "space_group": "Cmcm", "property": "electric field gradients and quadrupole couplings", "method": {"name": "r²SCAN", "program": "dft", "known_error": "In our tests on 74 crystals, 83 quadrupole couplings of various elements lay typically 10% from the measured ones, and within 25% four times in five, though small ones can be far off."}, "notes": ["The gradients are for atoms at rest. Vzz is the tensor's principal value of largest size. A coupling is the size of eQVzz/h, for the isotope's tabulated quadrupole moment Q (Stone, IAEA, INDC(NDS)-0833, 2021).", "The remaining notes are on the crystal's structure and ground state.", "r²SCAN puts Cu's and Ag's filled d levels too high, so such a compound's gap is typically 0.6 to 1.1 eV too narrow, and can close."], "structure": {"cell": {"a": 3.93, "b": 6.766, "c": 8.273}, "sites": [["Ag", "4a", 0, 0, 0], ["Cu", "4c", 0, 0.4709, 0.25], ["S", "4c", 0, 0.8071, 0.25]], "relaxed_in": "r²SCAN", "starting_structure": "a measured one from the Crystallography Open Database"}, "values": {"sites": {"Ag": {"Vzz_1e21_V_per_m2": -15.3, "asymmetry": 0.19}, "Cu": {"Vzz_1e21_V_per_m2": 11.6, "asymmetry": 0.09, "Vzz_axis": "along c", "isotope": "63Cu", "quadrupole_coupling_size_MHz": 61.5, "highest_NQR_line_MHz": 30.8}, "S": {"Vzz_1e21_V_per_m2": -4.28, "asymmetry": 0.75, "isotope": "33S", "quadrupole_coupling_size_MHz": 7.18, "highest_NQR_line_MHz": 3.91}}}, "ground_state": {"method": "r²SCAN", "program": "dft", "energy_above_hull_meV_per_atom": 17, "magnetic_order": "none"}, "notes_on_the_results": {"notes": ["By Löwdin's projections, Cu's d orbitals hold 9.80 electrons, and dxy + dx²−y² − (dxz + dyz)/2 − dz² is +0.01, with z along the axis of Vzz. These counts move charge from anions to cations, so they compare only between sites with like neighbours, and to about 0.03 electron. A positive imbalance makes Vzz more positive, but uneven p orbitals, which aren't counted, often outweigh it."]}, "run_times": {"this_property": ["r²SCAN single point with electric field gradients (6 atoms, 384 k-points): 11 s on 4 vCPUs (Intel Xeon).", "r²SCAN single point (6 atoms, 384 k-points): 9 s on 4 vCPUs (AMD EPYC).", "Together these used 80 vCPU-seconds."]}}